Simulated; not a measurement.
{"formula": "La2GeSi", "space_group": "Cmc2_1", "property": "optical response and colour of a metal", "method": {"name": "r²SCAN", "program": "dft", "known_error": "In our tests on 21 metals, its reflectance near 633 nm missed the measured one by 4 percentage points in the median, but by 19 to 28 in copper, TiN and AuAl₂, and in an earlier test by 38 in VN."}, "notes": ["The spectrum is that of independent particles, without local fields or spin–orbit coupling. The free electrons' damping isn't calculated, but taken as 0.1 eV. The transitions between bands are smeared by 0.1 eV, and their lifetimes, which would smooth peaks and dips, are left out.", "A reflectance is a flat surface's at normal incidence, and the colour is that of its mirror reflection in daylight. They and ε are means over polarisations. The film is free-standing and has that mean ε, and the sunlight is AM1.5G. The sphere is far smaller than the wavelength, and a value for a range is a mean over photon energy. The dip is the lowest clear local minimum from 390 to 750 nm, and its place is only rough.", "r²SCAN misplaces the f levels of La, so the transitions from or to them are unreliable.", "The lowest plasmon is taken as the first energy at which ε₁ rises through zero with an ε₂ under 2, or under 5 if that zero is sharp. The strongest peak of energy loss can lie far higher. Over 8 eV ε₁ often grazes zero, so the plasmon can be many eV wide, and another zero could have counted. Its energy hasn't been tested against measurement."], "values": {"unscreened_plasma_energy_of_free_electrons_eV": 2.95, "least_unscreened_plasma_energy_over_polarisations_eV": 2.51, "polarisation_of_plasmon_and_onset": "along b", "lowest_plasmon_eV": 13.16, "interband_onset_eV": null, "reflectance_percent": {"450 nm": 42, "550 nm": 44, "633 nm": 45, "650 nm": 45}, "permittivity_at_633_nm": {"ε1": 5.7, "ε2": 16}, "dip_in_reflectance": {"wavelength_nm": 450, "reflectance_percent": 42}, "interband_ε2": {"0.5 eV": 30, "0.75 eV": 24, "1 eV": 21, "1.25 eV": 18, "1.5 eV": 18, "2 eV": 16, "3 eV": 15, "5 eV": 8.8}, "colour_CIELAB": {"L*": 72, "a*": 1, "b*": 2, "C*": 3}, "sunlight_absorbed_by_an_opaque_piece_percent": 52, "daylight_through_a_10_nm_film_percent": 30, "width_of_hyperbolic_range_eV": 0.0, "absorption_of_a_small_sphere_in_water_um2_per_um3": {"400 to 700 nm": 13, "700 to 1350 nm": 6.1}, "mean_interband_ε2_from_800_to_2500_nm": 21}, "structure": {"cell": {"a": 4.599, "b": 13.666, "c": 6.71}, "sites": [["La", "4a", 0, 0.049, 0], ["La", "4a", 0, 0.2258, 0.4974], ["Ge", "4a", 0, 0.4048, 0.188], ["Si", "4a", 0, 0.4038, 0.8087]], "relaxed_in": "r²SCAN", "starting_structure": "a calculated one from the Open Quantum Materials Database"}, "ground_state": {"method": "r²SCAN", "program": "dft", "energy_above_hull_meV_per_atom": 19, "magnetic_order": "none"}, "notes_on_the_results": {"notes": ["The free electrons' plasma energy is 2.95 eV (2.5 along a, 3.3 along b and 3.0 along c). The plasmon is given for light polarised along b, where the crystal conducts best. That polarisation's ε₁ first rises through zero at 0.85 eV, but with an ε₂ of 22 that is too damped to count as a plasmon. The lowest zero that is sharp, or has little loss, is the plasmon at 13.16 eV.", "Up to 8 eV, the mean ε₂ of the transitions between bands has a local peak of 17 at 3.2 eV. For light polarised along b, the ε₂ of the transitions between bands is already over 1 at 0.3 eV, the lowest energy that is looked at, so no onset is given. A clear window, in which it stays under 1 just above the plasmon, is looked for only where the plasmon lies under 5 eV.", "At 633 nm, depending on the polarisation, it reflects 41% along a, 47% along b and 47% along c, a contrast of 6 points.", "The absorption of a small sphere of it in water has no strong, clear peak between 0.5 and 5 eV, but rises to 58 μm² per μm³ by 5 eV. The sphere's plasmon needs ε₁ near −3.5 and a small ε₂.", "From 3.34 eV to 3.83 eV, ε₁ is negative for one polarisation and positive for another, and that is the widest of several such stretches. But to count as hyperbolic it has to be larger in size than ε₂ in both, and no such range is 0.05 eV wide. Within that stretch it comes nearest at 3.68 eV, where ε is 2.2 + 15i along a, −0.95 + 16i along b and −2.0 + 14i along c."]}, "run_times": {"this_property": ["r²SCAN single point with independent-particle optics (8 atoms, 320 k-points, 80-point k-mesh for the optics, 149 bands, k·p interpolation between the k-points): 3.1 min on 4 vCPUs (Intel Xeon)."]}}